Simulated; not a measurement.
{"formula": "Na6AgCl8", "space_group": "Fm-3m", "property": "plasma frequency and Fermi velocity", "method": {"name": "r²SCAN", "program": "The DFT code and BoltzTraP2 26.3.1", "known_error": "In our tests on 28 metals, its plasma frequencies missed the measured ones by 13% in the median and were mostly too high, most of all in the magnets Fe and FeSn, at 1.7 and 2.6 times the measured."}, "notes": ["BoltzTraP2 interpolated the bands from 72 irreducible k-points. The sums over the Fermi surface are at 300 K, without spin–orbit coupling. The plasma frequency is Drude's, unscreened. All electrons are taken to have one mean free path λ, which isn't calculated. Correlations that make electrons heavier are left out.", "These are the figures of the magnetic order that is given, and can change much with that order.", "The remaining notes are on the crystal's structure and ground state.", "Without a U, r²SCAN can turn an insulating oxide or halide with moments into a metal.", "r²SCAN can give a metal moments that are too large, or that the real one lacks, and can choose the wrong order."], "caution": "The crystal's structure or ground state is in some doubt; see the notes after the results.", "values": {"plasma_frequency_eV": 0.67, "rms_fermi_velocity_1e5_m_per_s": 0.92, "resistivity_times_mean_free_path_1e-16_ohm_m2": 108, "spin_polarisation_of_current_percent": -100}, "structure": {"cell": {"a": 11.166}, "sites": [["Na", "24d", 0, 0.25, 0.25], ["Ag", "4a", 0, 0, 0], ["Cl", "8c", 0.25, 0.25, 0.25], ["Cl", "24e", 0.2356, 0, 0]], "relaxed_in": "r²SCAN", "starting_structure": "a calculated one, made by putting other elements into a structure from the Materials Project or the Crystallography Open Database and relaxing it with the learned potential PET-OMat"}, "ground_state": {"method": "r²SCAN", "program": "dft", "energy_above_hull_meV_per_atom": 16, "magnetic_order": "ferromagnetic"}, "notes_on_the_results": {"notes": ["The mean plasma frequency is 0.00 eV for the majority spin and 0.67 eV for the minority spin, which add in squares. In these sums the two spins have 0.00 and 0.48 states per eV and atom. With one relaxation time, the current's spin polarisation is 100%, in favour of the minority spin.", "The remaining notes are on the crystal's structure and ground state.", "The Ag ions lie on a symmetry axis and, by a rough count from the net moment, may have their d level partly filled. Uniform strains that split it led to no clearly lower state, but no run started from a Jahn–Teller distortion that alternates from ion to ion. So r²SCAN could have missed a gap that needs such a distortion, or an order of the orbitals or charges.", "The ground state's Fermi level lies about 0.1 eV below a gap of about 4.4 eV, with 1 hole between them for every 15 atoms."]}, "run_times": {"this_property": ["r²SCAN single point with band energies, 5 runs (15 atoms, 8×8×8 k-mesh, spin-polarised): from 24 s (bands at 72 k-points) to 55 s (bands at 320 k-points) on 16 vCPUs (Intel Xeon), summing to 3.2 min.", "BoltzTraP2, band interpolation and Boltzmann transport, 3 runs (15 atoms, 4 bands): from 3 s (16 irreducible k-points) to 3 s (72 irreducible k-points) on 4 vCPUs (AMD EPYC), summing to 9 s.", "Together these used 52 vCPU-minutes."]}}